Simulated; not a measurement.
{"formula": "K2Mn(SO4)2·4H2O", "space_group": "P-1", "property": "magnetic ground state among collinear orders", "method": {"name": "r²SCAN+U (U = 1.7 eV on Mn)", "program": "dft", "known_error": "On oxides and halides with a U in our tests, it told rightly whether a magnet has a net moment or is an antiferromagnet in 158 of 184, missed measured ordered moments by 0.3 μB on average, and gave an order to 10 of 11 that really have none. Its competing phases and elements may have used any of our builds. Put on one zero, their energies agreed within 0.13 meV per atom in nine of ten, but about one magnetic run in fifty ended in another state."}, "notes": ["The moments are spins alone, and a site's is that within a sphere whose radius is about 0.4 of its atom's shortest bond.", "A label such as Mn1 counts that element's sites, in the structure's order.", "In our tests on oxides of divalent Mn or Ni, the gap in r²SCAN with a U was mostly too narrow, by up to 1.8 eV."], "caution": "Some of these results are doubtful; see the notes after them.", "structure": {"cell": {"a": 7.686, "b": 7.691, "c": 9.876, "alpha": 85.13, "beta": 86.99, "gamma": 77.15}, "sites": [["K", "2i", 0.0803, 0.5849, 0.7665], ["K", "2i", 0.3976, 0.9415, 0.269], ["Mn", "1a", 0, 0, 0], ["Mn", "1h", 0.5, 0.5, 0.5], ["H", "2i", 0.0579, 0.7712, 0.2332], ["H", "2i", 0.1456, 0.7133, 0.4596], ["H", "2i", 0.1739, 0.6771, 0.1151], ["H", "2i", 0.2171, 0.9455, 0.7667], ["H", "2i", 0.2504, 0.8312, 0.5374], ["H", "2i", 0.3217, 0.8342, 0.8869], ["H", "2i", 0.4559, 0.4278, 0.785], ["H", "2i", 0.462, 0.4017, 0.2234], ["S", "2i", 0.2068, 0.2053, 0.5446], ["S", "2i", 0.2918, 0.291, 0.0234], ["O", "2i", 0.0435, 0.2966, 0.6204], ["O", "2i", 0.1316, 0.7943, 0.152], ["O", "2i", 0.1671, 0.1982, 0.4023], ["O", "2i", 0.1725, 0.1669, 0.0675], ["O", "2i", 0.1962, 0.4764, 0.0429], ["O", "2i", 0.2003, 0.877, 0.8537], ["O", "2i", 0.2598, 0.7155, 0.4991], ["O", "2i", 0.27, 0.0205, 0.6089], ["O", "2i", 0.3468, 0.2736, 0.8787], ["O", "2i", 0.3503, 0.3027, 0.558], ["O", "2i", 0.4505, 0.2422, 0.1105], ["O", "2i", 0.4925, 0.4905, 0.2783]], "relaxed_in": "r²SCAN+U (U = 1.7 eV on Mn)", "starting_structure": "a calculated one from the Materials Project"}, "values": {"magnetic_order": "ferromagnetic", "kind_of_order_is_decided_in_this_method": false, "net_moment_μB_per_formula_unit": 5.0, "magnetisation_T": 0.21, "site_moments_μB": {"Mn1": 4.3, "Mn2": 4.27}, "list_of_orders": [{"order": "spins opposed in none of the Mn1–Mn2 pairs at 6.79 Å, none at 6.97 Å and all at 7.44 Å", "energy_meV_per_magnetic_atom": -0.1}, {"order": "spins opposed in all of the Mn1–Mn2 pairs at 6.79 Å, all at 6.97 Å and none at 7.44 Å", "energy_meV_per_magnetic_atom": -0.1}, {"order": "spins opposed in none of the Mn1–Mn2 pairs at 6.79 Å, all at 6.97 Å and all at 7.44 Å", "energy_meV_per_magnetic_atom": -0.1}, {"order": "spins opposed in all of the Mn1–Mn2 pairs at 6.79 Å, none at 6.97 Å and all at 7.44 Å", "energy_meV_per_magnetic_atom": -0.1}, {"order": "parallel spins", "energy_meV_per_magnetic_atom": 0}]}, "ground_state": {"method": "r²SCAN+U", "program": "dft", "energy_above_hull_meV_per_atom": 1}, "notes_on_the_results": {"notes": ["By their coarse meshes of k-points, the list's energies can be several meV off.", "The lowest orders that were compared lie within 1 meV per magnetic atom of each other, so in this method the crystal would order only below about 10 K, if at all, unless other pairs of spins couple more strongly.", "The crystal's relaxation began in space group P1 with 50 atoms in the primitive cell, and ended within 0.03 Å of the higher symmetry of space group P-1.", "The magnetic order is undecided, since the lowest states are too close to rank with confidence. One of them has opposed spins and no net moment, and the values are for another.", "No state is clearly lower than this one, of those found from nine collinear starts. The list's distances and energies, per Mn, are from rougher runs with fewer k-points, on the structure relaxed from parallel spins. With the two compared states relaxed and with the full k-points, the best other state lies 0.1 meV per Mn lower. That is so slight that parallel spins are shown by convention. The gap depends on the order: in r²SCAN+U and on the same k-points, another state, with opposed spins and no net moment, has a gap that is 0.11 eV wider. The list leaves out further states, from 0.0 up."]}}